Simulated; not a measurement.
{"molecule": "LaCl2(NHMe)", "what": "The cross section and rate for the ionisation of dichloro(methylamido)lanthanum by electrons, with its polarisability, in the gas", "formula": "CH4Cl2LaN", "ligands": {"NHMe": "methylamido"}, "about": "Each species is calculated as one molecule in vacuum, in its lowest form found. Molecules are chosen to fill series, and some have never been made.", "series": ["The ions of MCl2(NHMe), in the gas", "The ions of LaCl2X, in the gas", "The ions of LaCl₃₋ₙ(NHMe)ₙ, in the gas"], "method": {"structure": "The lowest form found of the neutral, a singlet, from starts that the learned potential OrbMol-v2 proposed. It was relaxed in ωB97X-D3(BJ), in PySCF.", "cross_section": "The binary-encounter-Bethe (BEB) model of Kim and Rudd (Phys. Rev. A 50, 3954), a formula with no fitted constant, on the binding and kinetic energies of Hartree–Fock orbitals from PySCF 2.15.1. Those are in def2-TZVP. The level with the largest share (100%) of the orbital that ωB97X-D3(BJ)'s ion lacks is moved to ωB97M-V's vertical ionisation energy, as is any that lies above that, and the others keep Hartree–Fock's energies, which are often too deep. The rates depend strongly on those levels, so they're rougher than the peak. It's the total over all the ions that a collision gives, but leaves out excitation followed by autoionisation. Orbitals of like energies are listed together. Atoms beyond Ne have that basis uncontracted, and SBKJC core potentials, after Huo and Kim (Chem. Phys. Lett. 319, 576). Ionisation from those cores is left out.", "on_G₀W₀'s_levels": "The same sum, on ωB97X-D3(BJ)'s orbitals in that basis, with their binding energies from PySCF's G₀W₀ (density-fitted, by analytic continuation), and with no level moved. Each estimates a band of the photoelectron spectrum, without spin–orbit coupling, though beyond about 20 eV a real band often breaks up into satellites. Levels that DFT puts deeper than 40 eV only keep DFT's energies, and are marked so. A level's make-up is Löwdin's, in the free atoms' orbitals.", "dipole_and_polarisability": "ωB97M-V without its VV10 term, in PySCF, with all electrons in x2c-TZVPPall and diffuse functions. The polarisability is the electronic part alone, from the dipole in small static fields."}, "checks_against_measurements": ["On 1 measured peak cross section of a transition metal's compound, BEB on Hartree–Fock's levels is off by 0.30 Å² (2.0%), but that is too few to judge. BEB on G₀W₀'s levels is off by 9.7%.", "The rates, and the cross sections away from the peak, aren't checked.", "On 23 measured first photoelectron bands of transition metals' compounds (mostly closed shells), G₀W₀ is off by a mean of 0.25 eV (2.6%) and at most 0.7 eV, which passes the limit of 5% that was set beforehand. Their deeper levels aren't checked.", "On 16 measured polarisabilities (of hydrides, halides, three metallocenes and OsO4), ωB97M-V is off by a mean of 0.31 Å³ (3.6%), which passes the limit of 6% that was set beforehand, as do its trends. It had no case like this one, so this counts as unchecked."], "vertical_ionisation_energy_eV": {"ωB97M-V": 8.9, "PBE0-D3(BJ)": 8.77, "r²SCAN-D4": 8.65, "B2GP-PLYP-D3(BJ)": 8.91, "CCSD(T)": 9.01}, "Hartree–Fock_orbitals_[binding_eV,kinetic_eV,electrons]": [[9.9, 37.4, 2, "moved to the ionisation energy"], [11.4, 27.8, 2], [11.7, 22.7, 4], [11.9, 21.2, 2], [12.1, 23.6, 2], [12.6, 23.2, 2], [12.8, 34.9, 2], [15.2, 34.0, 2], [16.1, 26.5, 2], [17.3, 31.9, 2], [24.0, 38.6, 2], [26.4, 21.2, 2], [27.2, 21.7, 2], [28.7, 23.9, 4], [30.1, 17.7, 2], [31.8, 40.4, 2], [49.4, 17.0, 2], [306.3, 436.0, 2], [422.5, 601.9, 2]], "BEB_cross_section_Å²": {"10 eV": 0.175, "12 eV": 0.635, "15 eV": 3.0, "20 eV": 6.88, "30 eV": 11.8, "50 eV": 15.9, "70 eV": 16.6, "100 eV": 16.0, "200 eV": 12.5, "500 eV": 7.22, "1000 eV": 4.34}, "its_peak": {"eV": 71, "Å²": 16.6}, "BEB_rate_coefficient_for_Maxwellian_electrons_m³_per_s": {"kT = 2 eV": {"value": 4.8e-16, "with_the_methods'_highest_and_lowest_ionisation_energies": [4.7e-16, 5.2e-16]}, "kT = 3 eV": {"value": 3.9e-15, "with_the_methods'_highest_and_lowest_ionisation_energies": [3.8e-15, 4e-15]}, "kT = 5 eV": {"value": 2.4e-14, "with_the_methods'_highest_and_lowest_ionisation_energies": [2.4e-14, 2.5e-14]}, "kT = 10 eV": {"value": 1.2e-13, "with_the_methods'_highest_and_lowest_ionisation_energies": [1.2e-13, 1.2e-13]}}, "on_G₀W₀'s_levels": {"G₀W₀_levels_[binding_eV,kinetic_eV,electrons,make-up]": [[9.1, 38.1, 2, "73% N 2p"], [10.7, 29.7, 2, "72% Cl 3p"], [11.0, 23.0, 4, "96% Cl 3p"], [11.2, 21.3, 2, "89% Cl 3p"], [11.3, 23.7, 2, "86% Cl 3p"], [11.8, 26.7, 2, "71% Cl 3p"], [11.8, 30.8, 2, "40% Cl 3p, 26% N 2p"], [14.3, 34.4, 2, "40% C 2p, 28% N 2p"], [15.1, 27.0, 2, "55% C 2p, 29% H 1s"], [16.0, 32.8, 2, "35% C 2p, 34% N 2p"], [21.5, 39.9, 2, "35% H 1s, 26% C 2s"], [22.9, 18.2, 4, "77% Cl 3s"], [25.5, 35.0, 2, "36% La 5p"], [26.5, 24.4, 2, "99% La 5p"], [26.8, 20.3, 2, "77% La 5p"], [27.6, 33.7, 2, "46% La 5p, 28% N 2s"], [44.6, 17.2, 2, "97% La 5s", "DFT's"], [280.4, 435.5, 2, "99% C 1s", "DFT's"], [391.4, 601.4, 2, "100% N 1s", "DFT's"]], "BEB_cross_section_Å²": {"10 eV": 0.132, "12 eV": 1.07, "15 eV": 3.91, "20 eV": 8.21, "30 eV": 13.7, "50 eV": 18.0, "70 eV": 18.7, "100 eV": 17.8, "200 eV": 13.8, "500 eV": 7.88, "1000 eV": 4.73}, "its_peak": {"eV": 68, "Å²": 18.7}, "BEB_rate_coefficient_for_Maxwellian_electrons_m³_per_s": {"kT = 2 eV": 6.2e-16, "kT = 3 eV": 4.9e-15, "kT = 5 eV": 3e-14, "kT = 10 eV": 1.4e-13}, "agreement": "Its first level, at 9.11 eV, is 2% above ωB97M-V's vertical ionisation energy. Its peak is 12% above that on Hartree–Fock's levels, and its rate at kT = 3 eV is 26% above theirs."}, "in_ωB97M-V": {"dipole_moment_D": 3.43, "mean_polarisability_Å³": 14.3}, "atoms_in_ωB97X-D3(BJ)_Å": "La 0.000 0.000 0.000; Cl 0.287 0.394 2.589; Cl -2.262 -0.241 -1.315; C 3.132 -0.015 -0.376; N 1.911 -0.156 -1.167; H 3.764 -0.911 -0.403; H 3.745 0.840 -0.684; H 2.877 0.152 0.682; H 2.129 -0.304 -2.145", "run_times": ["ωB97X-D3(BJ) relaxations of a neutral species, with its vibrations, and its single points in four functionals and with spin–orbit coupling, and its ions at that structure, its Hartree–Fock orbitals and its dipole in small fields, in PySCF (9 atoms): 459 s on 8 vCPUs (AMD EPYC).", "ωB97X-D3(BJ) single points of a neutral and its cation, with the neutral's Hartree–Fock orbitals and G0W0 levels, in PySCF (9 atoms): 77 s on 4 vCPUs (AMD EPYC)."]}